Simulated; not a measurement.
{"title": "The resistivity that dilute Au adds to Ta", "method": "Plane-wave PAW DFT in our DFT code, at 570 eV with a Fermi–Dirac smearing of 0.1 eV. In a small cell of 64 sites, r²SCAN relaxed each defect from one or more shaken starts with no symmetry, and the lowest end was searched for lower electronic and magnetic states in each functional but LAK, which is run without spin, and only where r²SCAN finds no moment. A moment that gains under 0.01 eV is dropped. That form, and up to two within 0.2 eV of it, were then relaxed with their symmetry held in a large cell of 216 sites at the crystal's own lattice, which chose between them. The resistivity is that of a lone defect in the infinite metal, to all orders in the large cell's self-consistent potential (on 4×4×4 k-points), and is averaged over its equivalent sites and orientations. One at.% is one defect for each 100 of the crystal's atoms. PBEsol, RPBE and LAK take the same structure, scaled to their own volume of the crystal. It's the cold, dilute limit, with no phonons, clusters or Kondo effect, and with no spin–orbit coupling unless that is named.", "our tests": "In our r²SCAN tests on about ten symmetric defects in six good metals, a denser mesh or a smearing of 0.04 eV changed the resistivity by at most 2%, and a cell of half the size by at most 4% (or 5% for one very weak scatterer). On 28 impurities' places, about twice as many fresh starts of the same kinds found nothing lower by more than about 0.01 eV, but other kinds of start often did. The functionals' spread is no bound on the error. Where H, B, C, N, O, F, P, S, Cl or Ar stands for a host atom, it was also searched from farther off that site. That found a lower form or pair at about one site in five, as their records say. Other guests had that search only in a few roomy hosts. About 600 of the searched sites also had a wider search in VASP, which led to a still lower form or pair at about 4% of them, so some of the rest probably have one too.", "lab check": "This method passed its lab check on elemental metals. The main method differed from the measured residual resistivities of 67 solutes and vacancies, in 12 elemental metals, by 30% on average, where our limit for passing is 35%. The 6 vacancies were off by a factor of 1.6 on average (5 too high), and the 12 solutes in cobalt by a factor of 1.6 on average (11 too low). The worst was a magnetic solute, too low by a factor of 4.9 in r²SCAN, but within a quarter in three other functionals. The main method differed from 6 less certain values, among them Ru's only two, by a factor of 2.3 on average. We found no measurement for Rh, Ir or a compound.", "host": {"formula": "Ta", "structure": "bcc", "space group": "Im-3m (229)", "a, b and c in r²SCAN, Å": [3.305, 3.305, 3.305]}, "defects": [{"defect": "Au on the Ta site", "the added resistivity in the dilute limit, in µΩ·cm per at.%, as a mean over directions": {"r²SCAN": 3.9, "PBEsol": 3.66, "RPBE": 3.92, "LAK": 4.61}, "the methods' range, as % of their mean": 24, "that resistivity from the small cell, in r²SCAN": {"relaxed": 3.79, "with the host's atoms left on their sites": 3.61, "relaxed, with spin–orbit coupling": 3.86}, "the relaxed defect, in r²SCAN": {"nearest atoms' distances from it, Å (and those of their sites in the perfect crystal)": ["8 Ta at 2.90 (2.86)", "6 Ta at 3.32 (3.31)"], "largest move of a host atom, Å": 0.04, "swelling of the crystal at a fixed number of sites, Å³, from the stress": -2.0, "Bader charge, e": -1.64}, "search": {"starts": 1}}], "series": ["The resistivity of Au in place of an atom in conductors for wiring", "The resistivity of foreign atoms on the Ta site of Ta"], "structures, in r²SCAN": {"crystal": {"primitive vectors, Å": [[-1.6527, 1.6527, 1.6527], [1.6527, -1.6527, 1.6527], [1.6527, 1.6527, -1.6527]], "atoms, Å": ["Ta 0 0 0"], "supercell, in primitive vectors": [[6, 0, 0], [0, 6, 0], [0, 0, 6]]}, "Au on the Ta site": {"place in the crystal, Å": [0.0, 0.0, 0.0], "nearest atoms, from there": ["Au 0 0 0", "Ta 1.675 1.675 -1.675", "Ta -1.675 -1.675 1.675", "Ta 1.675 -1.675 1.675", "Ta -1.675 1.675 -1.675", "Ta -1.675 1.675 1.675", "Ta 1.675 1.675 1.675", "Ta 1.675 -1.675 -1.675", "Ta -1.675 -1.675 -1.675", "Ta 3.317 0 0", "Ta -3.317 0 0", "Ta 0 3.317 0", "Ta 0 0 3.317", "Ta 0 -3.317 0", "Ta 0 0 -3.317", "Ta 0 -3.296 3.296", "Ta 0 3.296 -3.296", "Ta -3.296 0 3.296", "Ta 3.296 3.296 0", "Ta 3.296 0 3.296", "Ta -3.296 3.296 0", "Ta 0 3.296 3.296", "Ta 0 -3.296 -3.296", "Ta 3.296 0 -3.296", "Ta 3.296 -3.296 0", "Ta -3.296 0 -3.296", "Ta -3.296 -3.296 0"]}}, "run_times": ["r²SCAN relaxation of the perfect crystal in our DFT code (1 atoms): 8 s on 8 vCPUs (AMD EPYC).", "r²SCAN relaxations from several starts, without symmetry, in our DFT code (64 atoms): 884 s on 16 vCPUs (AMD EPYC).", "r²SCAN search for lower electronic states in our DFT code (64 atoms): 3,661 s on 16 vCPUs (Intel Xeon).", "PBEsol stresses of the perfect crystal, for its volume, in our DFT code (1 atoms): 8 s on 8 vCPUs (AMD EPYC).", "PBEsol search for lower electronic states in our DFT code (64 atoms): 752 s on 16 vCPUs (AMD EPYC).", "RPBE stresses of the perfect crystal, for its volume, in our DFT code (1 atoms): 8 s on 8 vCPUs (AMD EPYC).", "RPBE search for lower electronic states in our DFT code (64 atoms): 1,151 s on 16 vCPUs (Intel Xeon).", "r²SCAN relaxation in our DFT code (216 atoms): 894 s on 16 vCPUs (AMD EPYC 9755).", "r²SCAN residual resistivity in our DFT code, in which at least one calculation stopped for want of memory: 758 s on 16 vCPUs (AMD EPYC 9755).", "r²SCAN residual resistivity in our DFT code (216 atoms): 38 s on one H100.", "PBEsol residual resistivity in our DFT code, in which at least one calculation stopped for want of memory: 706 s on 16 vCPUs (AMD EPYC 9755).", "PBEsol residual resistivity in our DFT code (216 atoms): 31 s on one H100.", "RPBE residual resistivity in our DFT code, in which at least one calculation stopped for want of memory: 765 s on 16 vCPUs (AMD EPYC 9755).", "RPBE residual resistivity in our DFT code (216 atoms): 35 s on one H100.", "LAK stresses of the perfect crystal, for its volume, in our DFT code (1 atoms): 8 s on 8 vCPUs (AMD EPYC).", "LAK residual resistivity in our DFT code, in which at least one calculation stopped for want of memory: 294 s on 16 vCPUs (Intel Xeon).", "LAK residual resistivity in our DFT code (216 atoms): 46 s on one H100.", "r²SCAN residual resistivity in our DFT code, 2 runs (64 atoms): 172 to 211 s each on 16 vCPUs (AMD EPYC 9755, Intel Xeon 6975P-C).", "r²SCAN+SOC residual resistivity in our DFT code, in which at least one calculation stopped for want of memory: 1,306 s on 16 vCPUs (AMD EPYC 9755).", "r²SCAN+SOC residual resistivity in our DFT code (64 atoms): 30 s on one H100.", "r²SCAN single point on the perfect supercell in our DFT code, 2 runs (64 to 216 atoms): 75 to 311 s each on 16 vCPUs (Intel Xeon, Intel Xeon 6975P-C).", "PBEsol single point on the perfect supercell in our DFT code (216 atoms): 241 s on 16 vCPUs (Intel Xeon 6975P-C).", "RPBE single point on the perfect supercell in our DFT code (216 atoms): 141 s on 16 vCPUs (AMD EPYC).", "r²SCAN stresses of the perfect crystal, for its volume, in our DFT code (1 atoms): 9 s on 8 vCPUs (AMD EPYC)."]}